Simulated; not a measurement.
{"formula": "PbMgMnCl6", "space_group": "P-31c", "property": "relaxed structure and formation energy", "method": {"name": "r²SCAN+U+rVV10 (U = 1.7 eV on Mn)", "program": "dft", "known_error": "On oxides and halides with a U in our tests, it missed measured formation enthalpies by 0.03 eV per atom and volumes by 2% on average. Its competing phases and elements may have used any of our builds. Put on one zero, their energies agreed within 0.13 meV per atom in nine of ten, but about one magnetic run in fifty ended in another state."}, "notes": ["A learned potential took the relaxation's first steps, and DFT finished it. No distortion of lower symmetry was looked for, except any that an order of spins or orbitals brings, so the crystal may be unstable against one.", "The values with spin–orbit coupling rest on a further run, with no atom moved and the spins started along c. All the others leave it out. In our tests on four compounds of Pb, formation energies lay 0.12 eV per atom below measured enthalpies on average without the coupling, and 0.03 below with it.", "The hull is built from a list of measured and predicted phases of these elements, in the same method. Most of those were relaxed by a learned potential and then loosely by DFT, which in a few left the potential's cell as it was.", "The energies of the metals with a U, and of O₂, F₂ and Cl₂, each have a shift that is fitted to measured formation enthalpies.", "The formation energy is relative to fcc Pb, hcp Mg, Mn's fitted energy and Cl₂'s fitted energy.", "Our list of phases has no other structure of this formula, so none was compared.", "In our tests on five chlorides and bromides, the gap in r²SCAN with a U was up to 1.5 eV too narrow.", "With spin–orbit coupling a gap in r²SCAN+U+rVV10 is usually too narrow, so it needn't be nearer the real one than the gap without.", "r²SCAN+U+rVV10 can choose the wrong magnetic order, or give one to a crystal that really has none."], "values": {"formation_energy_eV_per_atom": -1.705, "energy_above_hull_meV_per_atom": 21, "band_gap_eV": 4.06, "gap_is_direct": true, "least_direct_gap_eV": 4.06, "density_g_per_cm3": 3.67, "volume_Å3_per_atom": 25.07, "magnetic_order": "antiferromagnetic", "kind_of_order_is_decided_in_this_method": true, "net_moment_μB_per_formula_unit": 0.0, "formation_energy_with_spin_orbit_eV_per_atom": -1.669, "band_gap_with_spin_orbit_eV": 3.12, "dimensions_of_bonding": 3, "is_polar": false, "nearest_neighbours_Å": {"Mg–Cl": 2.5, "Mn–Cl": 2.53, "Pb–Cl": 2.89}, "neighbours": {"Pb": "6 Cl at 2.89 Å [PbCl₆ octahedron]", "Mg": "6 Cl at 2.50 Å [MgCl₆ octahedron, angles 84 to 95°]", "Mn": "6 Cl at 2.53 Å [MnCl₆ octahedron, angles 83 to 95°]", "Cl": "1 Mg at 2.50 Å, 1 Mn at 2.53 Å and 1 Pb at 2.89 Å"}, "shortest_distances_of_other_pairs_Å": {"Mg–Mn": 3.76}, "lowest_mixture_of_other_formulas": [{"formula": "MgCl2", "space_group": "R-3m", "share_of_atoms": 0.333, "formation_energy_eV_per_atom": -2.155, "structure_is_from": "the Materials Project"}, {"formula": "MnCl2", "space_group": "R-3m", "share_of_atoms": 0.333, "formation_energy_eV_per_atom": -1.635, "structure_is_from": "the Materials Project"}, {"formula": "PbCl2", "space_group": "Pnma", "share_of_atoms": 0.333, "formation_energy_eV_per_atom": -1.389, "structure_is_from": "the Materials Project"}], "energy_above_that_mixture_meV_per_atom": 21}, "structure": {"cell": {"a": 6.505, "c": 12.313}, "sites": [["Pb", "2b", 0, 0, 0], ["Mg", "2c", "1/3", "2/3", 0.25], ["Mn", "2d", "2/3", "1/3", 0.25], ["Cl", "12i", 0.0039, 0.3666, 0.1345]], "relaxed_in": "r²SCAN+U+rVV10 (U = 1.7 eV on Mn)", "before_relaxation": {"source": "a calculated one from the Alexandria database", "space_group": "P-31c", "cell": {"a": 6.56, "c": 12.579}, "sites": [["Pb", "2b", 0, 0, 0], ["Mg", "2c", "1/3", "2/3", 0.25], ["Mn", "2d", "2/3", "1/3", 0.25], ["Cl", "12i", 0.0013, 0.3639, 0.137]]}}, "notes_on_the_results": {"notes": ["The lowest orders that were compared lie within 1 meV per magnetic atom of each other, so in this method the crystal would order only below about 10 K, if at all, unless other pairs of spins couple more strongly.", "Through its 6 Cl, Pb shares corners with 6 Mg and 6 Mn. Through its 6 Cl, Mg shares edges with 3 Mn, and corners with 6 Pb. Through its 6 Cl, Mn shares edges with 3 Mg, and corners with 6 Pb.", "Occupations of the d shells' natural orbitals, out of 1 for each spin, with U = 1.7 eV on Mn: Mn, majority 1.00 × 3, 0.99 × 2 and minority 0.09 × 2, 0.02 × 3.", "The band gap is direct, at a point near k = (0.33, 0.33, 0.42). Here k is in the reciprocal axes of the conventional cell."]}, "run_times": {"relaxation_and_ground_state": ["The learned potential PET-OMat, first guess at the structure, which DFT may not use (18 atoms): 10 s on 4 vCPUs (Intel Xeon).", "r²SCAN+U+rVV10 single point, 3 runs (18 atoms, 32 k-points, spin-polarised): from 22 s to 32 s (both of those: light settings) on 4 vCPUs (Intel Xeon), summing to 83 s.", "r²SCAN+U+rVV10 single point, 6 runs (spin-polarised): from 14 s to 31 s (both of those: 36 atoms, 16 k-points, light settings) on 16 vCPUs (Intel Xeon), summing to 2.1 min.", "r²SCAN+U+rVV10 relaxation (18 atoms, 32 k-points, spin-polarised, 5 steps): 12 s on 16 vCPUs (AMD EPYC).", "r²SCAN+U+rVV10 single point with band energies, 3 runs (18 atoms, spin-polarised): from 23 s (18 k-points, bands at 10 k-points) to 33 s (108 k-points, bands at 31 k-points) on 16 vCPUs (Intel Xeon), summing to 81 s.", "r²SCAN+U+rVV10+SOC single point with band energies, 2 runs (18 atoms, 18 k-points): 47 s (bands at 10 k-points) and 51 s (with a search for the band edges over many further k-points) on 16 vCPUs (Intel Xeon).", "Together these used 92 vCPU-minutes."]}}